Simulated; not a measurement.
{"formula": "CuAl2Se4", "space_group": "P-42m", "property": "electric field gradients and quadrupole couplings", "method": {"name": "r²SCAN", "program": "dft", "known_error": "In our tests on 74 crystals, 83 quadrupole couplings of various elements lay typically 10% from the measured ones, and within 25% four times in five, though small ones can be far off."}, "notes": ["The gradients are for atoms at rest. Vzz is the tensor's principal value of largest size. A coupling is the size of eQVzz/h, for the isotope's tabulated quadrupole moment Q (Stone, IAEA, INDC(NDS)-0833, 2021)."], "caution": "Some of these results are doubtful; see the notes after them.", "values": {"sites": {"Cu": {"Vzz_1e21_V_per_m2": 1.26, "asymmetry": 0.0, "Vzz_axis": "along c", "isotope": "63Cu", "quadrupole_coupling_size_MHz": 6.68, "highest_NQR_line_MHz": 3.34}, "Al": {"Vzz_1e21_V_per_m2": -0.26, "asymmetry": 0.54, "isotope": "27Al", "quadrupole_coupling_size_MHz": 0.916, "highest_NQR_line_MHz": 0.262}, "Se": {"Vzz_1e21_V_per_m2": -8.62, "asymmetry": 0.26}}}, "structure": {"cell": {"a": 5.294, "c": 5.841}, "sites": [["Cu", "1a", 0, 0, 0], ["Al", "2f", 0.5, 0, 0.5], ["Se", "4n", 0.261, 0.261, 0.2435]], "relaxed_in": "r²SCAN", "starting_structure": "a calculated one from the Alexandria database"}, "ground_state": {"method": "r²SCAN", "program": "dft", "energy_above_hull_meV_per_atom": 43, "magnetic_order": "none"}, "notes_on_the_results": {"notes": ["By Löwdin's projections, Cu's d orbitals hold 9.70 electrons, and dxy + dx²−y² − (dxz + dyz)/2 − dz² is +0.09, with z along the axis of Vzz. These counts move charge from anions to cations, so they compare only between sites with like neighbours, and to about 0.03 electron. A positive imbalance makes Vzz more positive, but uneven p orbitals, which aren't counted, often outweigh it.", "At Al and Se, a coarser mesh of k-points may change the gradient by up to a quarter, or by 0.04 × 10²¹ V/m² where it is small."]}, "run_times": {"this_property": ["r²SCAN single point with electric field gradients (7 atoms, 2,366 k-points): 9 s on 16 vCPUs (AMD EPYC).", "r²SCAN single point with electric field gradients (7 atoms, 1,134 k-points): 47 s on 4 vCPUs (Intel Xeon).", "r²SCAN single point (7 atoms, 588 k-points): 29 s on 4 vCPUs (Intel Xeon).", "Together these used 7.5 vCPU-minutes."]}}